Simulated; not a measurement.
{"formula": "Cs2Ni3RhF12", "space_group": "R-3m", "property": "magnetic ground state among collinear orders", "method": {"name": "r²SCAN+U (U = 2.4 eV on Ni)", "program": "dft", "known_error": "On oxides and halides with a U in our tests, it told rightly whether a magnet has a net moment or is an antiferromagnet in 158 of 184, missed measured ordered moments by 0.3 μB on average, and gave an order to 10 of 11 that really have none. Its competing phases and elements may have used any of our builds. Put on one zero, their energies agreed within 0.13 meV per atom in nine of ten, but about one magnetic run in fifty ended in another state."}, "notes": ["The moments are spins alone, and a site's is that within a sphere whose radius is about 0.4 of its atom's shortest bond.", "The polarisation is averaged over about 0.1 eV."], "caution": "Some of these results are doubtful; see the notes after them.", "values": {"magnetic_order": "ferromagnetic", "kind_of_order_is_decided_in_this_method": true, "net_moment_μB_per_formula_unit": 5.0, "magnetisation_T": 0.21, "site_moments_μB": {"Ni": 1.63, "Rh": -0.24}, "spin_polarisation_at_fermi_level_percent": 100, "whole_band_gap_of_the_insulating_spin_eV": 2.94}, "structure": {"cell": {"a": 7.232, "c": 18.208}, "sites": [["Cs", "6c", 0, 0, 0.3837], ["Ni", "9d", 0.5, 0, 0.5], ["Rh", "3a", 0, 0, 0], ["F", "18h", 0.1295, 0.8705, 0.1878], ["F", "18h", 0.1313, 0.8687, 0.9425]], "relaxed_in": "r²SCAN+U (U = 2.4 eV on Ni)", "starting_structure": "a calculated one from the Alexandria database"}, "ground_state": {"method": "r²SCAN+U", "program": "dft", "energy_above_hull_meV_per_atom": 29}, "notes_on_the_results": {"notes": ["By their coarse meshes of k-points, the list's energies can be several meV off.", "This is the lowest state found from ten collinear starts. The list's distances and energies, per Ni, are from rougher runs with fewer k-points, on the structure relaxed from parallel spins. With the full k-points, and relaxed only where that promised a gain, the best other state lies 5.8 meV per Ni higher. The list leaves out further states, from +13.0 up.", "The electrons with a U may settle in several states, and this is the lowest that a search found in this cell.", "The ground state's Fermi level lies about 0.4 eV below a gap of about 2.1 eV, with 1 hole between them for every 18 atoms. It is a half-metal, with its gap in the minority spin.", "The crystal comes out as a metal with its U, which suits insulators: a U favours moments, and an order of charges or orbitals that would open a gap can be missed."]}}